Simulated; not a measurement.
{"formula": "YTeO4F", "space_group": "C2/m", "property": "lattice thermal conductivity", "of": {"temperature_K": 600}, "method": {"name": "the phonons' Boltzmann equation by relaxation times, with three-phonon and isotope scattering, and wave-like tunnelling between branches, on forces from r²SCAN", "program": "The DFT code and phono3py 4.13, with our own scripts for the force constants", "known_error": "In our tests near 300 K, some in PBEsol, crystals that were too anharmonic for this method or had imaginary modes came out at 0.3 to 4 times the measured value."}, "notes": ["The crystal is taken as perfectly ordered, and any mixing of its elements on one kind of site, as in a solid solution, would usually lower the conductivity, and greatly if their masses differ widely.", "An element's sites are numbered in the order in which the structure lists them.", "Wavevectors q are in the reciprocal axes of the conventional cell.", "The values leave out spin–orbit coupling.", "The remaining notes are on the crystal's structure and ground state.", "The gap in r²SCAN is typically 20 to 30% too narrow, by our tests."], "caution": "Some of these results are doubtful; see the notes after them.", "structure": {"cell": {"a": 9.302, "b": 7.248, "c": 6.958, "beta": 106.18}, "sites": [["Y", "4i", 0.202, 0, 0.1125], ["Te", "4i", 0.3494, 0, 0.7083], ["O", "4i", 0.2244, 0, 0.4593], ["O", "4i", 0.4538, 0, 0.2736], ["O", "8j", 0.1942, 0.3149, 0.1386], ["F", "4i", 0.0229, 0, 0.8327]], "relaxed_in": "r²SCAN", "starting_structure": "a calculated one from the Alexandria database"}, "values": {"conductivity_W_per_m_K": null}, "ground_state": {"method": "r²SCAN", "program": "dft", "energy_above_hull_meV_per_atom": 126, "magnetic_order": "none"}, "notes_on_the_results": {"notes": ["The conductivity isn't settled, since the fitted force constants give imaginary phonons, among them one of 7i cm⁻¹ at q = (0, 0, 1/2) (in the Brillouin zone of C2/m), moving the atoms mostly along b, with 51% of its kinetic energy on Te, 27% on O (10% on O1) and 17% on Y, which may be the fit's error or a real instability.", "With the imaginary modes simply left out, phono3py gives 1.4 W/(m K) at 600 K, as a mean over directions, with principal values from 1.2 to 1.7. That is by relaxation times and tunnelling, and without four-phonon scattering. It may be far off, and counts as no value. In our test in DFT, five real crystals with modes of up to 110i cm⁻¹ came out at 0.3 to 1.9 times their measured conductivities.", "In its harmonic spectrum, by frozen waves, a mode at Γ or on the zone's boundary is too soft, beside the calculation's noise, to be sure of its frequency or that it's real."]}, "run_times": {"this_property": ["Drawing of randomly displaced supercells: 3 s on 4 vCPUs (AMD EPYC).", "r²SCAN single point, 62 runs: from 5 s (70 atoms, 4 k-points) to 37 s (70 atoms, 6 k-points) on 16 vCPUs, summing to 14 min.", "r²SCAN single point, 42 runs: from 13 s (42 atoms, 4 k-points) to 38 s (42 atoms, 2×2×2 k-mesh) on 4 vCPUs (Intel Xeon), summing to 17 min.", "r²SCAN DFPT permittivity and Born charges with their ground state (14 atoms, 48 k-points, further k-points of its own for the field's response): 24 s on 16 vCPUs (Intel Xeon).", "phono3py, harmonic phonons, after a fit of force constants to given forces (14 atoms, 490 q-points): 76 s on 16 vCPUs (AMD EPYC).", "phono3py, phonon Boltzmann transport by relaxation times with three-phonon scattering, after a fit of force constants to given forces (14 atoms, 490 q-points): 3.1 min on 16 vCPUs (AMD EPYC).", "Together these used 6.1 vCPU-hours."]}}